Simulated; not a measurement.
{"property": "formation energy and charge levels of a defect in a 2D semiconductor or insulator", "host": "monolayer WSe₂ (2H)", "formula": "WSe2", "defect": "Pt on a site of W beside an adatom of H", "symbol": "Pt_W–H_ad", "series": ["Atoms on a site of W, beside an adatom of H, in monolayer WSe₂, with what is put in changing", "Monolayers with Pt on the site of a cation beside H as an adatom, with the host changing"], "method": "Plane-wave PAW DFT in our DFT code, on a free-standing monolayer that repeats only in its plane, with no symmetry and no vibrations. r²SCAN+rVV10 made 109 rough relaxations in a cell of 48 sites at one k-point, from different sites, remade bonds, random moves and net spins, and from the lowest neutral shapes among 120 relaxations in a learned potential. The search had no starts from the learned potential PET-MAD. In 3,051 other cases its starts gave a neutral form over 0.1 eV (4% of a typical gap) below the other first starts' in 1.0%, and such a form of another defect in 2.4%. That test covered only neutral states. r²SCAN+rVV10 relaxed the lowest few at each charge in the main cell of 108 sites at Γ, and HSE06, which has no dispersion here, relaxed the lowest few of those, and each charge's shape at the next. r²SCAN+rVV10 also tried HSE06's lowest. rev-vdW-DF2 relaxed only r²SCAN+rVV10's lowest, or failing that HSE06's. Each of these three functionals has its own lattice, which is held. Forces were brought under 0.025 eV/Å. The charges from −2 to +2 were tried. The screened hybrid is a single point on HSE06's structure. It is r²SCAN with a share of exact exchange that follows the sheet's calculated screening, from 6% at short range to 100% at long range. Spin–orbit coupling is only in the values that name it, which are single points with any moment along the normal. Each listed charge's lowest state in the main cell was tested by our DFT code's search for lower electronic states. A charged cell is corrected to a lone defect by our own form of the dielectric-slab correction (after Komsa and others, Phys. Rev. X 4, 031044), with r²SCAN+rVV10's static polarisabilities and the far atoms' potentials.", "lab_check_and_known_error": "This kind missed its lab check for levels, sites and ionisation energies, and passed it for the type of doping. The levels were measured by tunnelling in Mo and W dichalcogenides on substrates, while these sheets are free, and are themselves uncertain by 0.1 to 0.35 eV. With spin–orbit shifts added, HSE06's one-electron levels missed 21 measured depths by 0.30 eV on average (14% of the gap, against a mark of 10%), mostly by being shallower, and ordered 87% of clearly different pairs rightly. Its charge transition levels missed 12 by 0.29 eV (15%), the screened hybrid's by 0.27 (14%), and both ordered only 55% rightly. HSE06 had the measured type of doping in 24 of 26 cases, and the site, shape or spin in 10 of 14, some of them measured on thicker crystals, and two hosts' ionisation energies missed by 3% on average. Before doubtful measurements were set aside those were 25 of 29, 10 of 15 and, for three hosts, 6%. No formation energy was checked against a measurement. In r²SCAN+rVV10, and mostly in Mo and W dichalcogenides, a cell about twice as large moved formation energies and levels by 0.02 eV on average (under 1% of the mean energy or gap), though a shallow carrier's can move by 0.2. In that functional VASP repeated 49 formation energies to 0.02 eV on average (0.7% of their mean size), and 99 levels to under 0.01 eV (0.3% of the gap). In 59 cases from across this kind, a search with three times the starts found an HSE06 state that was over 0.1 eV lower (4% of a typical gap) at 10 of 195 charges, by up to 0.85 eV, though at none in a Mo or W dichalcogenide.", "definitions": "A defect counts as named while its guests stay near their sites and no other atom leaves its own by most of a bond. Other defects of the same atoms, such as swaps, weren't searched in full. Charge transition levels are thermodynamic, between the lowest shapes and spins found at each charge, and include the weakly screened energy of charging a sheet in vacuum. Of the band gaps, only the screened hybrid's and G₀W₀'s have that energy too, so a level just beyond another method's edge (a negative depth) can be inside a free sheet's gap. The screened hybrid's depths can be a few tenths of an eV too large, as its gap is mostly wider than G₀W₀'s and lacks spin–orbit coupling. A substrate or a dielectric would narrow the gap, and make donors and acceptors shallower. A carrier spreads over the cell if its mean weight on the outer half of the atoms is over 60% of that on all. A charge that is only such a carrier isn't counted, and a method that doesn't hold a charge has no value for its levels. A defect that is positive at mid-gap acts as a donor, and one that is negative as an acceptor, while a neutral one may still be a deep trap. There two charges are given where a level lies within 0.1 eV, and a neutral defect's spread carrier counts as given up. The screening length is 2π times the in-plane polarisability. One-electron levels are Kohn–Sham eigenvalues above that method's valence band, aligned by the far atoms with no charge correction. They're among the ten bands on either side of the last filled one, less those that spread over the cell. Without spin or spin–orbit coupling each holds two electrons. HSE06's solid reservoirs have r²SCAN+rVV10's cells, which are scaled to its own minimum unless they hold layers, chains or molecules. In a limit that is rich in one of the host's elements, the monolayer sets the other's, and no further compound is considered. A method in which the monolayer is unstable against its elements has no such limits. Heights count from the bent sheet, and nearest atoms are in Å from the defect's middle, with z along the normal. Moments are Hirshfeld's. A small v is a vacancy.", "notes": ["HSE06 suits metals poorly, so its formation energies that rest on metallic Pt are less sure, though the levels don't rest on that. In HSE06, r²SCAN+rVV10 and rev-vdW-DF2 that metal has a cohesion of about 4.9, 6.1 and 5.9 eV an atom.", "Pt_W–H_ad(+1) has another spin within 0.05 eV in HSE06, so its spin is undecided.", "Pt_W–H_ad(+1) has opposed moments in HSE06, which favours them, so it may be a broken-symmetry stand-in for the true spin state. Its largest moment is 0.4 μB there, and 0.4 in r²SCAN+rVV10.", "In HSE06 the level to the charge +2 lies well inside the valence band, and isn't listed.", "In HSE06 the level to the charge -2 lies well inside the conduction band, and isn't listed."], "host_values": {"lattice_constants_Å": {"HSE06": [3.287], "r²SCAN+rVV10": [3.299], "rev-vdW-DF2": [3.304]}, "bonds_in_HSE06_Å": {"W–Se": [2.52]}, "band_gap_eV": {"HSE06": 2.08, "screened hybrid": 2.58, "r²SCAN+rVV10": 1.7, "rev-vdW-DF2": 1.6, "r²SCAN+rVV10 with spin–orbit coupling": 1.41, "G₀W₀ from r²SCAN, on HSE06's structure": 2.35}, "valence_band_from_the_vacuum_eV": {"HSE06": -5.47, "screened hybrid": -5.77, "r²SCAN+rVV10": -5.34, "rev-vdW-DF2": -5.31, "r²SCAN+rVV10 with spin–orbit coupling": -5.09}, "static_screening_length_in_r²SCAN+rVV10_Å": 44.1, "formation_energy_eV_per_formula_unit": {"HSE06": -1.94, "r²SCAN+rVV10": -1.62, "rev-vdW-DF2": -1.48}}, "formation_energy_when_neutral_eV": {"from fcc Pt, H₂ gas and bcc W": {"HSE06": 3.4, "r²SCAN+rVV10": 3.4, "rev-vdW-DF2": 3.37}, "on the two limits": "They are lower bounds, since a guest's own compounds with the host's elements may form first, which can raise them by several eV.", "W-rich, with Pt from fcc Pt and H from H₂ gas": {"HSE06": 3.4, "r²SCAN+rVV10": 3.4, "rev-vdW-DF2": 3.37}, "Se-rich, with Pt from fcc Pt and H from H₂ gas": {"HSE06": 1.46, "r²SCAN+rVV10": 1.78, "rev-vdW-DF2": 1.89}}, "energy_to_part_it_into_its_two_neutral_defects_eV": {"HSE06": 2.21, "r²SCAN+rVV10": 2.09, "rev-vdW-DF2": 2.04}, "charge_with_the_Fermi_level_at_mid_gap": {"HSE06": "0", "screened hybrid": "0", "r²SCAN+rVV10": "0", "rev-vdW-DF2": "0"}, "charges_stable_within_the_gap": {"HSE06": [1, 0, -1], "screened hybrid": [1, 0, -1]}, "charge_transition_levels": [{"transition": "(+1/0)", "from_the_vacuum_eV": {"HSE06": -4.99, "screened hybrid": -5.0, "r²SCAN+rVV10": -5.02, "rev-vdW-DF2": -5.12, "r²SCAN+rVV10 with spin–orbit coupling": -5.01}, "above_the_valence_band_eV": {"HSE06": 0.49, "screened hybrid": 0.77, "r²SCAN+rVV10": 0.32, "rev-vdW-DF2": 0.2, "r²SCAN+rVV10 with spin–orbit coupling": 0.08}, "below_the_conduction_band_eV": {"HSE06": 1.59, "screened hybrid": 1.81, "r²SCAN+rVV10": 1.38, "rev-vdW-DF2": 1.4, "r²SCAN+rVV10 with spin–orbit coupling": 1.33}}, {"transition": "(0/-1)", "from_the_vacuum_eV": {"HSE06": -4.16, "screened hybrid": -4.17, "r²SCAN+rVV10": -4.19, "rev-vdW-DF2": -4.24, "r²SCAN+rVV10 with spin–orbit coupling": -4.18}, "above_the_valence_band_eV": {"HSE06": 1.32, "screened hybrid": 1.6, "r²SCAN+rVV10": 1.15, "rev-vdW-DF2": 1.07, "r²SCAN+rVV10 with spin–orbit coupling": 0.91}, "below_the_conduction_band_eV": {"HSE06": 0.76, "screened hybrid": 0.98, "r²SCAN+rVV10": 0.55, "rev-vdW-DF2": 0.53, "r²SCAN+rVV10 with spin–orbit coupling": 0.5}}], "agreement_of_the_methods": "HSE06, r²SCAN+rVV10 and rev-vdW-DF2 agree on the sign of the formation energy from the elements, and span 0.03 eV, or 1% of the largest. HSE06, screened hybrid, r²SCAN+rVV10 and rev-vdW-DF2 agree on its charge at mid-gap. From the vacuum, the 4 functionals' (+1/0) levels span 0.13 eV, or 6% of HSE06's gap. From the vacuum, the 4 functionals' (0/-1) levels span 0.08 eV, or 4% of HSE06's gap.", "states": [{"charge": 1, "method": "HSE06", "net_spin_μB": 0, "structure": "One Pt lies 0.20 Å along the normal and 0.62 Å sideways from a site of W, with 5 Se at 2.43 (×2), 2.46 (×2) and 2.60 Å and 4 W at 2.86 (×2) and 3.49 (×2) Å. From it, that site's other neighbours are 1 Se at 3.32 Å. One H lies 1.20 Å beyond the sheet's outer plane of atoms, leaning from its nearest atom, with 1 Se at 1.48 Å. The Pt and the H are 4.81 Å apart.", "largest_moments_μB": ["W 0.41", "W -0.41", "W 0.30", "W -0.30"], "Bader_charges_e": ["Pt -0.13", "H -0.08"], "one_electron_levels_in_the_gap_eV": {"HSE06": ["0.16: up, filled, 62% on W, 34% on Se", "1.13: up, empty, 62% on W, 33% on Se, 5% on Pt", "1.49: up, empty, 52% on W, 37% on Se, 12% on Pt", "0.16: down, filled, 62% on W, 34% on Se", "1.13: down, empty, 62% on W, 33% on Se, 5% on Pt", "1.49: down, empty, 52% on W, 37% on Se, 12% on Pt"], "r²SCAN+rVV10 with spin–orbit coupling": ["0.01: filled", "0.50 (×2): empty", "0.90 (×2): empty"]}, "charge_correction_eV": 0.76, "nearest_atoms": ["Pt 1.57 0.91 -0.21", "H -1.57 -0.91 2.94", "Se -0.69 -0.40 1.86", "Se -0.48 -0.28 -1.28", "Se 0.99 2.69 -1.76", "Se 2.82 -0.49 -1.76", "Se 1.00 2.54 1.54", "Se 2.70 -0.40 1.54", "Se -2.31 -3.27 1.77", "Se -3.99 -0.36 1.77", "W 2.67 3.55 -0.08", "W 4.40 0.54 -0.08", "W -0.66 -2.35 0.14", "W -2.36 0.61 0.14", "W -0.69 3.55 -0.02", "W 2.73 -2.38 -0.02", "Se 4.33 2.50 -1.71", "Se 4.30 2.48 1.57", "Se 1.08 -3.25 1.71", "Se -2.27 2.56 1.71"], "next_states_found": [{"higher_by_eV": {"HSE06": 0.01}, "net_spin_μB": 2, "structure": "One Pt lies 0.21 Å along the normal and 0.61 Å sideways from a site of W, with 5 Se at 2.43 (×2), 2.46 (×2) and 2.60 Å and 4 W at 2.87 (×2) and 3.49 (×2) Å. From it, that site's other neighbours are 1 Se at 3.32 Å. One H lies 1.20 Å beyond the sheet's outer plane of atoms, leaning from its nearest atom, with 1 Se at 1.48 Å. The Pt and the H are 4.79 Å apart."}, {"higher_by_eV": {"HSE06": 0.16}, "net_spin_μB": 0, "structure": "One Pt lies 0.19 Å along the normal and 0.58 Å sideways from a site of W, with 5 Se at 2.44 (×3), 2.47 and 2.58 Å and 3 W at 2.86, 2.97 and 3.21 Å. From it, that site's other neighbours are 1 Se at 3.28 Å. One H lies 1.19 Å beyond the sheet's outer plane of atoms, leaning from its nearest atom, with 1 Se at 1.48 Å. The Pt and the H are 4.75 Å apart."}]}, {"charge": 0, "method": "HSE06", "net_spin_μB": 1, "structure": "One Pt lies 0.20 Å along the normal and 0.66 Å sideways from a site of W, with 5 Se at 2.44 (×4) and 2.60 Å and 3 W at 2.82, 2.86 and 3.44 Å. From it, that site's other neighbours are 1 Se at 3.31 Å. One H lies 1.18 Å beyond the sheet's outer plane of atoms, leaning from its nearest atom, with 1 Se at 1.48 Å. The Pt and the H are 4.79 Å apart.", "largest_moments_μB": ["W 0.37", "W 0.30", "Se 0.08", "Pt 0.06", "W 0.05"], "Bader_charges_e": ["Pt -0.12", "H -0.10"], "one_electron_levels_in_the_gap_eV": {"HSE06": ["0.27: up, filled, 62% on W, 34% on Se", "0.55: up, filled, 61% on W, 34% on Se, 5% on Pt", "1.61: up, empty, 52% on W, 37% on Se, 11% on Pt", "0.52: down, filled, 63% on W, 33% on Se", "1.27: down, empty, 62% on W, 32% on Se, 6% on Pt", "1.75: down, empty, 46% on W, 41% on Se, 13% on Pt"], "r²SCAN+rVV10 with spin–orbit coupling": ["0.10: filled", "0.32 (×2): filled", "0.62: empty", "1.03: empty", "1.11: empty"]}, "nearest_atoms": ["Pt 1.55 0.95 -0.21", "H -1.55 -0.95 2.91", "Se -0.66 -0.44 1.83", "Se -0.46 -0.31 -1.28", "Se 2.61 -0.43 1.51", "Se 2.74 -0.53 -1.73", "Se 0.97 2.70 -1.79", "Se 0.98 2.55 1.54", "Se -2.31 -3.30 1.75", "Se -3.99 -0.39 1.76", "W 2.64 3.54 -0.08", "W 4.36 0.50 -0.07", "W -2.36 0.56 0.12", "W -0.62 -2.41 0.13", "W -0.71 3.54 -0.03", "W 2.65 -2.46 -0.01", "Se 4.30 2.47 -1.71", "Se 4.27 2.45 1.57", "Se 1.05 -3.33 1.74", "Se -2.28 2.52 1.69"], "next_states_found": [{"higher_by_eV": {"HSE06": 0.26}, "net_spin_μB": 1, "structure": "One Pt lies 0.21 Å along the normal and 0.67 Å sideways from a site of W, with 5 Se at 2.43 (×2), 2.46 (×2) and 2.58 Å and 3 W at 2.82, 2.85 and 3.44 Å. From it, that site's other neighbours are 1 Se at 3.66 Å. One H lies 1.73 Å along the normal and 0.78 Å sideways from a site of W, with 1 Se at 1.47 Å. The Pt and the H are 2.46 Å apart."}]}, {"charge": -1, "method": "HSE06", "net_spin_μB": 0, "structure": "One Pt lies 0.22 Å along the normal and 0.70 Å sideways from a site of W, with 5 Se at 2.43 (×4) and 2.58 Å and 4 W at 2.82 (×2) and 3.55 (×2) Å. From it, that site's other neighbours are 1 Se at 3.31 Å. One H lies 1.16 Å beyond the sheet's outer plane of atoms, leaning from its nearest atom, with 1 Se at 1.49 Å. The Pt and the H are 4.79 Å apart.", "Bader_charges_e": ["Pt -0.11", "H -0.12"], "one_electron_levels_in_the_gap_eV": {"HSE06": ["0.54: filled, 64% on W, 33% on Se", "0.77: filled, 61% on W, 33% on Se, 6% on Pt", "1.88: empty, 46% on W, 41% on Se, 12% on Pt"], "r²SCAN+rVV10 with spin–orbit coupling": ["0.34 (×2): filled", "0.55 (×2): filled", "1.24 (×2): empty"]}, "charge_correction_eV": 0.72, "nearest_atoms": ["Pt 1.57 0.91 -0.23", "H -1.57 -0.91 2.89", "Se -0.69 -0.40 1.80", "Se -0.48 -0.27 -1.27", "Se 2.75 -0.56 -1.76", "Se 0.89 2.66 -1.76", "Se 2.61 -0.46 1.50", "Se 0.91 2.49 1.50", "Se -2.34 -3.29 1.75", "Se -4.02 -0.38 1.75", "W 4.35 0.48 -0.09", "W 2.59 3.53 -0.09", "W -2.40 0.62 0.13", "W -0.66 -2.39 0.13", "Se 4.25 2.46 -1.71", "W -0.83 3.52 -0.02", "W 2.63 -2.48 -0.02", "Se 4.22 2.43 1.56", "Se 1.01 -3.32 1.72", "Se -2.37 2.54 1.72"], "next_states_found": [{"higher_by_eV": {"HSE06": 0.26}, "net_spin_μB": 0, "structure": "One Pt lies 0.23 Å along the normal and 0.71 Å sideways from a site of W, with 5 Se at 2.42 (×2), 2.45 (×2) and 2.57 Å and 4 W at 2.82 (×2) and 3.55 (×2) Å. From it, that site's other neighbours are 1 Se at 3.65 Å. One H lies 1.71 Å along the normal and 0.73 Å sideways from a site of W, with 1 Se at 1.48 Å. The Pt and the H are 2.45 Å apart."}, {"higher_by_eV": {"HSE06": 0.31}, "net_spin_μB": 2, "structure": "One Pt lies 0.20 Å along the normal and 0.69 Å sideways from a site of W, with 5 Se at 2.43 (×4) and 2.62 Å and 3 W at 2.83 (×2) and 3.51 Å. From it, that site's other neighbours are 1 Se at 3.35 Å. One H lies 1.20 Å beyond the sheet's outer plane of atoms, leaning from its nearest atom, with 1 Se at 1.49 Å. The Pt and the H are 4.81 Å apart."}]}], "lowest_neutral_shapes_of_the_search": [{"method": "r²SCAN+rVV10, roughly, in the small cell", "above_the_lowest_eV": 0.0, "net_spin_μB": 1, "structure": "One Pt lies 0.20 Å along the normal and 0.67 Å sideways from a site of W, with 5 Se at 2.44 (×2), 2.45 (×2) and 2.62 Å and 4 W at 2.82, 2.84, 3.46 and 3.57 Å. From it, that site's other neighbours are 1 Se at 3.32 Å. One H lies 1.19 Å beyond the sheet's outer plane of atoms, leaning from its nearest atom, with 1 Se at 1.48 Å. The Pt and the H are 4.79 Å apart."}, {"method": "r²SCAN+rVV10, roughly, in the small cell", "above_the_lowest_eV": 0.25, "net_spin_μB": 1, "structure": "One Pt lies 0.21 Å along the normal and 0.69 Å sideways from a site of W, with 5 Se at 2.44 (×2), 2.46 (×2) and 2.61 Å and 4 W at 2.81, 2.84, 3.46 and 3.57 Å. From it, that site's other neighbours are 1 Se at 3.65 Å. One H lies 1.68 Å along the normal and 0.78 Å sideways from a site of W, with 1 Se at 1.47 Å. The Pt and the H are 2.43 Å apart."}, {"method": "r²SCAN+rVV10, roughly, in the small cell", "above_the_lowest_eV": 0.94, "net_spin_μB": 1, "structure": "One Pt lies 0.45 Å along the normal and 0.49 Å sideways from a site of W, with 5 Se at 2.36, 2.44, 2.51 (×2) and 2.87 Å and 4 W at 2.90, 3.00, 3.24 and 3.57 Å. From it, that site's other neighbours are 1 Se at 3.46 Å. One H lies 1.15 Å beyond the sheet's outer plane of atoms, leaning from its nearest atom, with 1 Se at 1.52 Å. The Pt and the H are 4.35 Å apart."}], "run_times": ["r²SCAN+rVV10 single point in our DFT code (48 atoms): 18 s on 4 vCPUs (AMD EPYC).", "r²SCAN+rVV10 rough relaxations of the search, up to eight in turn, in our DFT code, 18 runs (49 atoms): 53 to 2,589 s each on 4 vCPUs (AMD EPYC 9755).", "relaxations with a learned potential, and not DFT (49 atoms): 3 s on one shared H100.", "r²SCAN+rVV10 single point in our DFT code, 7 runs (108 to 109 atoms): 47 to 245 s each on 16 vCPUs (AMD EPYC, AMD EPYC 9755, Intel Xeon 6975P-C).", "r²SCAN+rVV10 relaxation in our DFT code, 13 runs (109 atoms): 165 to 723 s each on 16 vCPUs (AMD EPYC 9755, Intel Xeon 6975P-C).", "HSE06 single point in our DFT code (108 atoms): 17 s on one H200.", "HSE06 relaxation in our DFT code, 15 runs (109 atoms): 15 to 57 s each on one H100.", "HSE06 search for a lower electronic state in our DFT code, 5 runs (109 atoms): 61 to 100 s each on one H100.", "r²SCAN+rVV10 search for a lower electronic state in our DFT code, 6 runs (109 atoms): 555 to 2,844 s each on 16 vCPUs (AMD EPYC 9755, Intel Xeon 6975P-C).", "screened hybrid single point in our DFT code (108 atoms): 36 s on one H200.", "screened hybrid single point with a search for a lower electronic state in our DFT code, 5 runs (109 atoms): 64 to 191 s each on one H100.", "rev-vdW-DF2 single point in our DFT code (108 atoms): 42 s on 16 vCPUs (AMD EPYC).", "rev-vdW-DF2 relaxation with a search for a lower electronic state in our DFT code, 5 runs (109 atoms): 178 to 713 s each on 16 vCPUs (AMD EPYC 9755, Intel Xeon 6975P-C).", "r²SCAN+rVV10 spin–orbit single point in our DFT code (108 atoms): 15 s on one H200.", "r²SCAN+rVV10 spin–orbit single point with a search for a lower electronic state in our DFT code, 5 runs (109 atoms): 33 to 71 s each on one H100."]}